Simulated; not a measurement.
{"subject": "Diffusion of one Al adatom on bare θ-TaN(0001), ending in Ta", "series": ["Adatoms on bare θ-TaN(0001), ending in Ta, in which the adatom changes", "Al adatoms on bare faces of compounds and semiconductors, in which the substrate changes"], "substrate": "The cell has Ta₄₈N₃₆ and one adatom, in 10.15 × 10.15 Å at 120°, and is 24.1 Å high. The slab was cut from the bulk crystal, with 7 atomic layers, and Ta outermost on both sides. The lowest 3 are held at the bulk's places. Its lattice constants are r²SCAN+rVV10's. θ-TaN has the structure of WC, and isn't the usual hexagonal phase, ε. Barrier films are mostly cubic or amorphous. The clean slab was relaxed in each semilocal method, also from one random shake, which found nothing lower by over 0.02 eV.", "method": {"rev-vdW-DF2": "Plane-wave PAW in the DFT code, with a cutoff of 510 eV (the middle of a smooth one), 3 × 3 k-points centred on Γ, Gaussian smearing of 0.15 eV extrapolated to zero, and a dipole correction. Sites and saddles were run without spin, unless a test of each found a lower magnetic state. Each site and saddle is converged to 0.03 eV/Å on DFT's own forces, and each saddle's DFT curvature along its path is negative or nearly zero, unless a doubt says otherwise. Forces had an SCF tolerance of 1e-6 eV an atom, which is looser than the default. Each energy had the default, and the program's search for lower electronic states. In a magnetic slab that search keeps the order of the slab's moments.", "r²SCAN+rVV10": "Converged in the same way in the same cell, with a cutoff of 510 eV. Its points began at rev-vdW-DF2's, and it had no search of its own for other sites or paths.", "RPBE": "Converged in the same way in the same cell, with a cutoff of 510 eV. Its points began at rev-vdW-DF2's, and it had no search of its own for other sites or paths.", "search": "The learned potential PET-MAD-S v1.6.0 and then PET-OMAD-S v1.0.0, corrected to this case's 13 rev-vdW-DF2 points, proposed the structures. From 6 unlike places it found 2 sites and traced 1 path between sites. Exchange with the surface's atoms isn't covered. Every energy here is DFT's, but which sites a saddle joins, and the stability of each point in other directions, rest on that corrected potential.", "left_out": "The energies have no zero-point or thermal part, and no spin–orbit coupling. The cell is neutral, and the surface has no defects but those named."}, "known_errors": ["Against 87 measured barriers on flat faces, mostly of metals, r²SCAN+rVV10's median error is 26% (0.08 eV), more often too high than too low, which misses our mark of 20%. Between cases that share an adatom or a substrate and differ by over 0.1 eV, it has the right order in 169 of 186 pairs, with a mean error of 47% of the mean difference. The measurements have errors too, and those of different laboratories sometimes differ severalfold. Only 9 of them aren't on metals (Ge(001), Si(001), TiO2(110), graphene), and there the median error is 31% (0.09 eV), or 26% in PBEsol.", "Against 26 measured adsorption energies of metal atoms, nearly all on metals, r²SCAN+rVV10's median error is 26% (0.53 eV; always guessing the measured median gives 15%), and it binds too strongly in 21. That misses our mark of 10%.", "A harder search from other starts, begun on another potential, was made for 19 random cases of this sort (4 slower ones, on the less symmetric faces above all, had not ended, and may do worse). It changed 1 of 18 barriers by over 0.03 eV (+0.12 eV), and 3 more had a value in only one of the searches. Rearranged structures are only met by chance, and it met one over 0.1 eV below the usual search's lowest in 4 of those cases. In one its lowest site was 0.1 eV (3%) lower.", "Thicker or wider slabs of this sort weren't tried with an adatom."], "meanings": "An adsorption energy is from the clean slab and the free atom, and is negative where the atom binds. A barrier for hopping is the highest saddle on the lowest route that was found from the adatom's lowest site to a copy of it, less that site's energy. A structure counts as rearranged, and not as a site, if an atom of the slab has left its place, or if the adatom lies over 2 Å below where it would touch the slab from above (by covalent radii).", "doubts": ["Some of these results are doubtful; see the notes after them."], "energies_eV": {"barrier for hopping, in the easiest direction": {"rev-vdW-DF2": 0.173, "r²SCAN+rVV10": 0.224, "RPBE": 0.173}, "adsorption energy": {"rev-vdW-DF2": -3.728, "r²SCAN+rVV10": -4.177, "RPBE": -3.454}}, "agreement_between_methods": ["The barrier for hopping spans 0.051 eV among these 3 methods, or 27% of their mean size.", "The adsorption energy spans 0.723 eV among these 3 methods, or 19% of their mean size.", "They agree on the sign of each energy that more than one of them gives."], "rates_per_second": {"about": "At 25, 100, 250 and 400 °C, for crossing one copy of that saddle from the site that its barrier counts from, by transition-state theory with no tunnelling or recrossing. Every method takes rev-vdW-DF2's prefactors, which treat the adatom alone, on a held slab, as a quantum harmonic oscillator. The prefactors haven't been checked against measurements, and an error of 0.1 eV in a barrier changes a rate 49-fold at 25 °C and 5.6-fold at 400 °C.", "hopping, in the easiest direction": {"prefactor": "3.7e12, 3.7e12, 3.7e12, 3.6e12 (from vibrations of 4.3, 4.3 and 7.9 THz at the site, and 5.2 and 7.8 THz across the saddle)", "note": "The barrier is under 3 kT from 400 °C in rev-vdW-DF2 and RPBE. The motion is then no longer by separate hops, and the rate is only a scale.", "rev-vdW-DF2": "4.4e9, 1.7e10, 7.9e10, 1.8e11", "r²SCAN+rVV10": "6.0e8, 3.5e9, 2.5e10, 7.7e10", "RPBE": "4.4e9, 1.7e10, 7.9e10, 1.8e11", "fastest_over_slowest": "7.3, 4.9, 3.1, 2.4"}}, "routes_in_rev-vdW-DF2": {"barrier for hopping, in the easiest direction": "Routes of this height span the whole plane. On the corrected potential one of them has 2 moves, of 1.7 and 1.7 Å, and advances by (2.5, -1.5) Å."}, "sites_and_saddles_in_rev-vdW-DF2": {"lowest site": {"nearest_neighbours_A": "3 Ta at 2.71", "height_over_the_clean_slab's_outermost_atom_A": 2.09, "most_displaced_atom_of_the_slab": "Ta, by 0.04 Å", "adatom's_Bader_charge_e": 0.02, "adatom's_Hirshfeld_moment_muB": 0.0, "change_in_the_work_function_eV": -0.47, "atoms_around_the_adatom_A": "Al 0.00 0.00 0.00; Ta 0.87 1.50 -2.09; Ta 0.87 -1.50 -2.09; Ta -1.74 0.00 -2.09; N 1.70 0.00 -3.55; N -0.85 1.47 -3.55; N -0.85 -1.47 -3.55; Ta -1.69 2.93 -2.08; Ta -1.69 -2.93 -2.08; Ta 3.39 0.00 -2.08"}, "saddle of the hop": {"energy_over_the_lowest_site_eV": 0.173, "nearest_neighbours_A": "2 Ta at 2.64", "height_over_the_clean_slab's_outermost_atom_A": 2.13, "most_displaced_atom_of_the_slab": "Ta, by 0.07 Å", "adatom's_Bader_charge_e": 0.13, "adatom's_Hirshfeld_moment_muB": 0.0, "change_in_the_work_function_eV": -0.42, "adatom's_rough_share_of_the_motion_along_the_path": 0.96, "atoms_around_the_adatom_A": "Al 0.00 0.00 0.00; Ta 1.31 -0.78 -2.15; Ta -1.33 0.75 -2.15; Ta 1.25 2.18 -2.09; Ta -1.26 -2.18 -2.09; N -0.43 -0.74 -3.59"}, "other site 1": {"energy_over_the_lowest_site_eV": 0.034, "nearest_neighbours_A": "3 Ta at 2.71", "height_over_the_clean_slab's_outermost_atom_A": 2.1, "most_displaced_atom_of_the_slab": "Ta, by 0.04 Å", "adatom's_Bader_charge_e": 0.08, "adatom's_Hirshfeld_moment_muB": 0.0, "change_in_the_work_function_eV": -0.37, "atoms_around_the_adatom_A": "Al 0.00 0.00 0.00; Ta 1.71 0.00 -2.09; Ta -0.86 -1.49 -2.09; Ta -0.86 1.49 -2.09; N 0.00 0.00 -3.56; Ta 1.68 -2.90 -2.08; Ta -3.35 0.00 -2.08; Ta 1.68 2.90 -2.08"}}, "clean_surface": {"work_function_eV": {"rev-vdW-DF2": 5.22, "r²SCAN+rVV10": 5.22, "RPBE": 4.92}, "top_layer's_d_band_centre_from_the_Fermi_level_eV": {"rev-vdW-DF2": {"Ta": 1.27}}, "largest_Hirshfeld_moment_of_an_atom_muB": {"rev-vdW-DF2": 0.0, "r²SCAN+rVV10": 0.32, "RPBE": 0.0}}, "free_atom": {"moment_muB": {"rev-vdW-DF2": 1.0, "r²SCAN+rVV10": 1.0, "RPBE": 1.0}}, "notes_on_the_results": {"doubts": ["For the clean slab, the program warned in r²SCAN+rVV10 that a lower magnetic order may exist.", "For the clean slab, the program warned in r²SCAN+rVV10 that it couldn't confirm the electronic state as the lowest.", "The clean slab is magnetic in r²SCAN+rVV10 (up to 0.32 μB on an atom), but not in rev-vdW-DF2 and RPBE. That magnetism may be an error of the functional, which its values then carry."]}, "run_times": ["r²SCAN+rVV10 relaxation of a clean slab (84 atoms): 3,736 s on 16 vCPUs (AMD EPYC).", "rev-vdW-DF2 relaxation of a clean slab, 2 runs (84 atoms): 76 to 416 s each on 16 vCPUs (AMD EPYC).", "search for sites and paths on the learned potential PET-MAD-S v1.6.0 (85 atoms): 111 s on 8 vCPUs (AMD EPYC).", "rev-vdW-DF2 single points that steer the search in the DFT code, 2 runs (85 atoms): 225 to 308 s each on 16 vCPUs (AMD EPYC 9755, Intel Xeon 6975P-C).", "search for sites and paths on the learned potential PET-OMAD-S v1.0.0, corrected to the DFT points so far, 3 runs (85 atoms): 63 to 98 s each on 8 vCPUs (AMD EPYC, Intel Xeon).", "rev-vdW-DF2 points that settle a minimum, and its search for lower states, in the DFT code, 2 runs (85 atoms): 454 to 1,230 s each on 16 vCPUs (AMD EPYC, AMD EPYC 9755).", "rev-vdW-DF2 points that settle a saddle, and its search for lower states, in the DFT code (85 atoms): 677 s on 16 vCPUs (AMD EPYC).", "rev-vdW-DF2 single point of a clean slab, with the search for lower states, in the DFT code (84 atoms): 363 s on 16 vCPUs (AMD EPYC).", "rev-vdW-DF2 states of a free atom in the DFT code (1 atoms): 164 s on 8 vCPUs (AMD EPYC).", "rev-vdW-DF2 single points for the adatom's vibrations in the DFT code, 2 runs (85 atoms): 249 to 406 s each on 16 vCPUs (AMD EPYC, Intel Xeon).", "r²SCAN+rVV10 single point of a clean slab, with the search for lower states, in the DFT code (84 atoms): 2,567 s on 16 vCPUs (AMD EPYC).", "r²SCAN+rVV10 states of a free atom in the DFT code (1 atoms): 249 s on 8 vCPUs (AMD EPYC).", "r²SCAN+rVV10 points that settle a minimum, and its search for lower states, in the DFT code, 2 runs (85 atoms): 2,320 to 3,651 s each on 16 vCPUs (AMD EPYC).", "r²SCAN+rVV10 points that settle a saddle, and its search for lower states, in the DFT code (85 atoms): 7,136 s on 16 vCPUs (Intel Xeon 6975P-C).", "RPBE relaxation of a clean slab, 2 runs (84 atoms): 134 to 441 s each on 16 vCPUs (AMD EPYC).", "RPBE single point of a clean slab, with the search for lower states, in the DFT code (84 atoms): 514 s on 16 vCPUs (AMD EPYC).", "RPBE states of a free atom in the DFT code (1 atoms): 42 s on 8 vCPUs (AMD EPYC).", "RPBE points that settle a minimum, and its search for lower states, in the DFT code, 2 runs (85 atoms): 652 to 1,576 s each on 16 vCPUs (AMD EPYC, Intel Xeon).", "RPBE points that settle a saddle, and its search for lower states, in the DFT code (85 atoms): 1,693 s on 16 vCPUs (Intel Xeon)."]}